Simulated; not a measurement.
{"molecule": "Hf(SiMe3)Cl3", "what": "The cross section and rate for the ionisation of trichloro(trimethylsilyl)hafnium by electrons, with its polarisability, in the gas", "formula": "C3H9Cl3HfSi", "ligands": {"SiMe3": "trimethylsilyl"}, "about": "Each species is calculated as one molecule in vacuum, in its lowest form found. Molecules are chosen to fill series, and some have never been made.", "series": ["The ions of M(SiMe3)Cl3, in the gas", "The ions of HfCl3X, in the gas"], "method": {"structure": "The lowest form found of the neutral, a singlet, from starts that the learned potential OrbMol-v2 proposed. It was relaxed in ωB97X-D3(BJ), in PySCF.", "cross_section": "The binary-encounter-Bethe (BEB) model of Kim and Rudd (Phys. Rev. A 50, 3954), a formula with no fitted constant, on the binding and kinetic energies of Hartree–Fock orbitals from PySCF 2.15.1. Those are in def2-TZVP. The level with the largest share (98%) of the orbital that ωB97X-D3(BJ)'s ion lacks is moved to ωB97M-V's vertical ionisation energy, as is any that lies above that, and the others keep Hartree–Fock's energies, which are often too deep. The rates depend strongly on those levels, so they're rougher than the peak. It's the total over all the ions that a collision gives, but leaves out excitation followed by autoionisation. Orbitals of like energies are listed together. Atoms beyond Ne have that basis uncontracted, and SBKJC core potentials, after Huo and Kim (Chem. Phys. Lett. 319, 576). Ionisation from those cores is left out.", "on_G₀W₀'s_levels": "The same sum, on ωB97X-D3(BJ)'s orbitals in that basis, with their binding energies from PySCF's G₀W₀ (density-fitted, by analytic continuation), and with no level moved. Each estimates a band of the photoelectron spectrum, without spin–orbit coupling, though beyond about 20 eV a real band often breaks up into satellites. Levels that DFT puts deeper than 40 eV only keep DFT's energies, and are marked so. A level's make-up is Löwdin's, in the free atoms' orbitals.", "dipole_and_polarisability": "ωB97M-V without its VV10 term, in PySCF, with all electrons in x2c-TZVPPall and diffuse functions. The polarisability is the electronic part alone, from the dipole in small static fields."}, "checks_against_measurements": ["On 1 measured peak cross section of a transition metal's compound, BEB on Hartree–Fock's levels is off by 0.30 Å² (2.0%), but that is too few to judge. BEB on G₀W₀'s levels is off by 9.7%.", "The rates, and the cross sections away from the peak, aren't checked.", "On 23 measured first photoelectron bands of transition metals' compounds (mostly closed shells), G₀W₀ is off by a mean of 0.25 eV (2.6%) and at most 0.7 eV, which passes the limit of 5% that was set beforehand. Their deeper levels aren't checked.", "On 16 measured polarisabilities (of hydrides, halides, three metallocenes and OsO4), ωB97M-V is off by a mean of 0.31 Å³ (3.6%), which passes the limit of 6% that was set beforehand, as do its trends. It had no case like this one, so this counts as unchecked."], "vertical_ionisation_energy_eV": {"ωB97M-V": 8.68, "PBE0-D3(BJ)": 8.47, "r²SCAN-D4": 8.34, "B2GP-PLYP-D3(BJ)": 8.58}, "Hartree–Fock_orbitals_[binding_eV,kinetic_eV,electrons]": [[9.5, 23.8, 2, "moved to the ionisation energy"], [11.8, 28.0, 4], [12.8, 23.4, 2], [13.2, 22.6, 6], [13.6, 22.2, 4], [14.4, 25.9, 6], [14.9, 24.9, 6], [15.4, 23.8, 4], [15.7, 22.5, 2], [17.2, 18.8, 2], [25.2, 33.0, 4], [26.3, 28.3, 2], [29.5, 15.8, 6], [46.6, 43.0, 6], [83.3, 33.2, 2], [304.9, 435.9, 6]], "BEB_cross_section_Å²": {"10 eV": 0.295, "12 eV": 0.762, "15 eV": 2.85, "20 eV": 9.04, "30 eV": 17.1, "50 eV": 23.4, "70 eV": 24.6, "100 eV": 23.6, "200 eV": 18.4, "500 eV": 10.6, "1000 eV": 6.36}, "its_peak": {"eV": 70, "Å²": 24.6}, "BEB_rate_coefficient_for_Maxwellian_electrons_m³_per_s": {"kT = 2 eV": {"value": 5.6e-16, "with_the_methods'_highest_and_lowest_ionisation_energies": [5.6e-16, 6.4e-16]}, "kT = 3 eV": {"value": 4.6e-15, "with_the_methods'_highest_and_lowest_ionisation_energies": [4.6e-15, 4.9e-15]}, "kT = 5 eV": {"value": 3.1e-14, "with_the_methods'_highest_and_lowest_ionisation_energies": [3.1e-14, 3.3e-14]}, "kT = 10 eV": {"value": 1.7e-13, "with_the_methods'_highest_and_lowest_ionisation_energies": [1.7e-13, 1.7e-13]}}, "on_G₀W₀'s_levels": {"G₀W₀_levels_[binding_eV,kinetic_eV,electrons,make-up]": [[8.8, 24.6, 2, "35% Si 3p, 26% Hf 5d"], [11.0, 28.6, 4, "67% C 2p"], [12.0, 23.8, 2, "99% Cl 3p"], [12.3, 23.0, 6, "93% Cl 3p"], [12.6, 22.7, 4, "87% Cl 3p"], [13.3, 25.7, 4, "80% Cl 3p"], [13.8, 26.4, 6, "58% C 2p, 37% H 1s"], [13.9, 24.0, 2, "78% Cl 3p"], [14.5, 23.5, 6, "56% C 2p, 32% H 1s"], [15.6, 19.2, 2, "50% C 2p, 28% Si 3s"], [22.1, 33.9, 4, "52% C 2s, 37% H 1s"], [22.9, 28.4, 2, "49% C 2s, 33% H 1s"], [24.8, 15.8, 6, "89% Cl 3s"], [42.4, 43.0, 6, "98% Hf 5p", "DFT's"], [74.7, 33.6, 2, "98% Hf 5s", "DFT's"], [279.0, 435.5, 6, "99% C 1s", "DFT's"]], "BEB_cross_section_Å²": {"10 eV": 0.265, "12 eV": 0.915, "15 eV": 4.27, "20 eV": 11.3, "30 eV": 20.4, "50 eV": 26.9, "70 eV": 27.8, "100 eV": 26.5, "200 eV": 20.4, "500 eV": 11.6, "1000 eV": 6.97}, "its_peak": {"eV": 67, "Å²": 27.8}, "BEB_rate_coefficient_for_Maxwellian_electrons_m³_per_s": {"kT = 2 eV": 7.1e-16, "kT = 3 eV": 5.9e-15, "kT = 5 eV": 3.9e-14, "kT = 10 eV": 2e-13}, "agreement": "Its first level, at 8.76 eV, is 1% above ωB97M-V's vertical ionisation energy. Its peak is 13% above that on Hartree–Fock's levels, and its rate at kT = 3 eV is 29% above theirs."}, "in_ωB97M-V": {"dipole_moment_D": 0.81, "mean_polarisability_Å³": 22.4}, "atoms_in_ωB97X-D3(BJ)_Å": "Hf 0.000 0.000 0.000; C -0.464 3.433 -1.449; Si 0.617 1.923 -1.755; C 2.426 2.402 -1.554; C 0.330 1.296 -3.507; H -1.532 3.193 -1.566; H -0.216 4.233 -2.168; H -0.315 3.834 -0.434; H 2.630 2.785 -0.542; H 3.092 1.543 -1.733; H 2.695 3.193 -2.275; H 0.954 0.415 -3.724; H -0.723 1.012 -3.663; H 0.582 2.079 -4.241; Cl 1.455 -1.697 -0.641; Cl -2.251 -0.352 -0.462; Cl 0.477 1.051 2.018", "run_times": ["ωB97X-D3(BJ) relaxations of a neutral species, with its vibrations, and its single points in four functionals and with spin–orbit coupling, and its ions at that structure, its Hartree–Fock orbitals and its dipole in small fields, in PySCF (17 atoms): 1,515 s on 8 vCPUs (Intel Xeon).", "ωB97X-D3(BJ) single points of a neutral and its cation, with the neutral's Hartree–Fock orbitals and G0W0 levels, in PySCF (17 atoms): 326 s on 8 vCPUs (AMD EPYC)."]}